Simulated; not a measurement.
{"formula": "Zn5TeSe4", "space_group": "I-4m2", "property": "shifts of the vibrations at Γ with pressure", "method": {"name": "harmonic modes at Γ, from force constants by perturbation theory in r²SCAN, in cells with 2% less and more volume, with the shape and atoms relaxed", "program": "The DFT code, with our own scripts for the modes and their slopes", "known_error": "In our tests on 14 insulators without moments, half of 62 measured slopes, all under 10 cm⁻¹ per GPa, were met within 0.4, and nine in ten within 1.1."}, "notes": ["A Grüneisen parameter is −d ln ν/d ln V, and a slope is that times the frequency over the bulk modulus, both at zero pressure and 0 K.", "Under 50 cm⁻¹ neither a Grüneisen parameter nor a slope counts as a value, since a small error in the forces can change them much.", "In our tests, two codes' Grüneisen parameters differed by up to 0.15 for lines above 170 cm⁻¹, and mostly by up to 0.4 for those from 90 to 150, and none under 90 was compared. For a line near 90 cm⁻¹ that pressure softens fast, they were −5.9 and −4.4.", "Polar modes are taken at their transverse frequencies.", "The values leave out spin–orbit coupling.", "The remaining notes are on the crystal's structure and ground state.", "The gap in r²SCAN is typically 20 to 30% too narrow, by our tests.", "With spin–orbit coupling a gap in r²SCAN is usually too narrow, so it needn't be nearer the real one than the gap without."], "structure": {"cell": {"a": 4.078, "c": 28.681}, "sites": [["Zn", "2a", 0, 0, 0], ["Zn", "4e", 0, 0, 0.1937], ["Zn", "4e", 0, 0, 0.4033], ["Te", "2c", 0, 0.5, 0.25], ["Se", "4f", 0, 0.5, 0.0483], ["Se", "4f", 0, 0.5, 0.6451]], "relaxed_in": "r²SCAN", "starting_structure": "a calculated one from the Materials Project"}, "values": {"highest_mode_slope_cm-1_per_GPa": 4.2, "highest_mode_gruneisen_parameter": 1.12, "least_gruneisen_parameter_of_modes_from_50_cm-1": -0.9, "modes": [{"frequency_cm-1": 48, "symmetry": "E", "allowed_in": "Raman and infrared", "gruneisen_parameter": null, "slope_cm-1_per_GPa": null, "kinetic_energy_and_motion": "Zn 46%, Te 31%, Se 23%"}, {"frequency_cm-1": 53, "symmetry": "E", "allowed_in": "Raman and infrared", "gruneisen_parameter": -0.1, "slope_cm-1_per_GPa": -0.1, "kinetic_energy_and_motion": "Zn 52%, Se 42%"}, {"frequency_cm-1": 66, "symmetry": "E", "allowed_in": "Raman and infrared", "gruneisen_parameter": -0.9, "slope_cm-1_per_GPa": -0.9, "kinetic_energy_and_motion": "Zn 59%, Se 35%"}, {"frequency_cm-1": 72, "symmetry": "E", "allowed_in": "Raman and infrared", "gruneisen_parameter": -0.8, "slope_cm-1_per_GPa": -0.9, "kinetic_energy_and_motion": "Zn 62%, Se 37%"}, {"frequency_cm-1": 86, "symmetry": "B2", "allowed_in": "Raman and infrared", "gruneisen_parameter": 1.3, "slope_cm-1_per_GPa": 1.8, "kinetic_energy_and_motion": "Zn 39%, Te 31%, Se 30%"}, {"frequency_cm-1": 92, "symmetry": "A1", "allowed_in": "Raman", "gruneisen_parameter": 1.3, "slope_cm-1_per_GPa": 2.0, "kinetic_energy_and_motion": "Se 54%, Zn 46%"}, {"frequency_cm-1": 157, "symmetry": "B2", "allowed_in": "Raman and infrared", "gruneisen_parameter": 1.3, "slope_cm-1_per_GPa": 3.3, "kinetic_energy_and_motion": "Se 39%, Zn 34%, Te 27%"}, {"frequency_cm-1": 165, "symmetry": "A1", "allowed_in": "Raman", "gruneisen_parameter": 1.3, "slope_cm-1_per_GPa": 3.4, "kinetic_energy_and_motion": "Se 57%, Zn 43%"}, {"frequency_cm-1": 187, "symmetry": "E", "allowed_in": "Raman and infrared", "gruneisen_parameter": 1.68, "slope_cm-1_per_GPa": 5.1, "kinetic_energy_and_motion": "Zn 61%, Te 38%; stretches Zn–Te"}, {"frequency_cm-1": 197, "symmetry": "B2", "allowed_in": "Raman and infrared", "gruneisen_parameter": 1.68, "slope_cm-1_per_GPa": 5.4, "kinetic_energy_and_motion": "Zn 61%, Se 28%; stretches Zn–Se"}, {"frequency_cm-1": 197, "symmetry": "E", "allowed_in": "Raman and infrared", "gruneisen_parameter": 2.04, "slope_cm-1_per_GPa": 6.5, "kinetic_energy_and_motion": "Se 53%, Zn 46%; stretches Zn–Se"}, {"frequency_cm-1": 200, "symmetry": "E", "allowed_in": "Raman and infrared", "gruneisen_parameter": 1.87, "slope_cm-1_per_GPa": 6.1, "kinetic_energy_and_motion": "Zn 51%, Se 48%; stretches Zn–Se"}, {"frequency_cm-1": 202, "symmetry": "E", "allowed_in": "Raman and infrared", "gruneisen_parameter": 2.04, "slope_cm-1_per_GPa": 6.7, "kinetic_energy_and_motion": "Se 57%, Zn 43%; stretches Zn–Se"}, {"frequency_cm-1": 205, "symmetry": "E", "allowed_in": "Raman and infrared", "gruneisen_parameter": 2.11, "slope_cm-1_per_GPa": 7.0, "kinetic_energy_and_motion": "Se 62%, Zn 38%; stretches Zn–Se"}, {"frequency_cm-1": 206, "symmetry": "B2", "allowed_in": "Raman and infrared", "gruneisen_parameter": 1.18, "slope_cm-1_per_GPa": 4.0, "kinetic_energy_and_motion": "Zn 67%, Se 24%; stretches Zn–Se"}, {"frequency_cm-1": 213, "symmetry": "A1", "allowed_in": "Raman", "gruneisen_parameter": 1.17, "slope_cm-1_per_GPa": 4.0, "kinetic_energy_and_motion": "Zn 57%, Se 43%"}, {"frequency_cm-1": 230, "symmetry": "B2", "allowed_in": "Raman and infrared", "gruneisen_parameter": 1.14, "slope_cm-1_per_GPa": 4.3, "kinetic_energy_and_motion": "Zn 56%, Se 37%; stretches Zn–Se"}, {"frequency_cm-1": 235, "symmetry": "A1", "allowed_in": "Raman", "gruneisen_parameter": 1.12, "slope_cm-1_per_GPa": 4.2, "kinetic_energy_and_motion": "Zn 55%, Se 45%; stretches Zn–Se"}], "bulk_modulus_GPa": 62, "percent_change_of_axes_for_1_percent_of_volume": {"a": 0.33, "c": 0.34}}, "ground_state": {"method": "r²SCAN", "program": "dft", "energy_above_hull_meV_per_atom": 15, "magnetic_order": "none"}, "notes_on_the_results": {"notes": ["A separate calculation of its harmonic spectrum, by frozen waves, found no imaginary mode at its own wavevectors."]}, "run_times": {"this_property": ["r²SCAN relaxation in a fixed cell, 5 runs (10 atoms, 243 k-points): from 8 s (1 step) to 15 s (3 steps) on 16 vCPUs (AMD EPYC), summing to 57 s.", "r²SCAN DFPT Γ-point phonons with their ground state, 3 runs (10 atoms, 81 k-points): 26 to 30 s each on 16 vCPUs (AMD EPYC), summing to 84 s.", "Together these used 38 vCPU-minutes."]}}